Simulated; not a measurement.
{"title": "H• breaking the Ge–Ge back bond of (*Ge)₂GeF₂, on Ge(100)-(2×1), with one F on each dimer atom (after 1 F₂)", "sort": "a radical's attack on a back bond", "process": "chemical etching, by neutral molecules or atoms in a vacuum, with no ions, light or solvent", "equation": "(*Ge)₂GeF₂ + H(g) → (*Ge)GeHF₂ + *Ge•", "notation": "A star marks an atom that is bound to the rest of the solid, a dot a dangling bond, and (g) one molecule or atom in the gas.", "surface": "Ge(100)-(2×1), with one F on each dimer atom. It was made from the H-ended face, with F in place of each H. The surface had already been through (*Ge)₂(*GeF)GeF + F₂(g) → (*Ge)₂GeF₂ + *GeF₂. Each earlier step gave the lowest such product that a search found, whatever its barrier.", "molecules": ["H, hydrogen atom"], "series": [{"series": "A radical breaks one of a surface atom's bonds (the surface: Ge(100)-(2×1), with one F on each dimer atom; the site: 1; the bond: to *Ge (a back bond); the atom's end groups: F₂; the atom's bonds to the solid: 2; the atom that the radical attacks: the reacting one; the earlier steps: 1 × F₂)", "what_changes": "the etchant", "here": "H"}, {"series": "A radical breaks one of a surface atom's bonds (the etchant: H; the atom's end groups: F₂; the atom's bonds to the solid: 2; the atom that the radical attacks: the reacting one; the earlier steps: 1 × F₂; the kind of bond: one to the solid)", "what_changes": "the surface and its site, and where an atom has unlike bonds the one that breaks", "here": "Ge(100)-(2×1), with one F on each dimer atom; site 1; (*Ge)₂GeF₂; bond to *Ge (a back bond)"}, {"series": "A radical breaks one of a surface atom's bonds (the etchant: H; the surface: Ge(100)-(2×1), with one F on each dimer atom; the site: 1; the atom's end groups at first: F; the atom that the radical attacks: the reacting one; the kind of bond: one to the solid; the earlier steps' gas: F₂)", "what_changes": "the number of earlier steps on that atom, and where an atom has unlike bonds the one that breaks", "here": "1, (*Ge)₂GeF₂, bond to *Ge (a back bond)"}, {"series": "A radical breaks one of a surface atom's bonds (the etchant: H; the surface: Ge(100)-(2×1), with one X on each dimer atom; the site: 1; the bond: to *Ge (a back bond); the atom's end groups: X₂; the atom's bonds to the solid: 2; the atom that the radical attacks: the reacting one; the earlier steps: 1 × X₂)", "what_changes": "the halogen X", "here": "F"}], "method": {"slab": "The slab was cut from the bulk crystal, with 7 atomic layers and an H-capped back. The lowest 2 layers and their H are held. For this record DFT relaxed all but the 32 held atoms of the slab's 82 (Ge₅₆H₁₆F₁₀), in a periodic cell of 11.31 by 11.31 Å at 90° (1.28 nm²) that is 27.5 Å high. The cell's sides and the held atoms' places were set beforehand, with our DFT code, another plane-wave PAW code.", "dft": "Plane-wave PAW DFT in VASP 6.6.1, with a cutoff of 500 eV, a 2×2 mesh of k-points shifted from Γ by 0.5 and 0.5 of a step, Gaussian smearing of 0.01 eV and a dipole correction. Each gas is one molecule in a box, at the same cutoff. The PAW datasets are VASP's F_GW_new, Ge_GW, Ge_d and H_GW, whose projectors are applied in real space on slabs. Of an element's two, the one with the d shell as valence is for its atoms in the bonds that the search named, those that leave, those bound to N, O or F before the step, and a gas's. Structures were converged on r²SCAN+rVV10's own forces, to 0.045 eV/Å unless a doubt says otherwise, by our optimiser, in which a learned potential only chooses the next point. Each energy is then a single point from a fresh start, with its total moment held at a whole number. Where a closed shell on a slab had orbitals that polarise easily, or a narrow gap, a start with opposed moments was tried too, and a triplet if that won, if the gap was narrow or, in r²SCAN+rVV10, if one atom had filled and empty levels close together. A molecule with a small gap was tried at other total moments. Other methods began from r²SCAN+rVV10's moments, and on a slab kept an open shell's total. The lowest state is given, and that search can miss a lower one. The values in HSE06-D3(BJ), rev-vdW-DF2 and RPBE are such single points on r²SCAN+rVV10's structures, and not those methods' own minima or saddles. RPBE has no dispersion term, so can put a state that dispersion binds, as it does a large adsorbed molecule, far too high. Short launches in RPBE start each run, seed its spins, and print the charges of r²SCAN+rVV10's orbitals, which they then hold still. Their energies and forces, of which VASP can warn, aren't used. HSE06's exact exchange is on VASP's coarser grid (PRECFOCK = Fast), which by an estimate puts about 1% of such cases off by 0.02 to 0.05 eV, or over 10% of a small value.", "search": "Paths were searched with the potential PET-MAD (PET-MAD-S 1.6, learned from r²SCAN without spin), with D3(BJ) added. From 2 choices of reacting atoms it relaxed 80 poses with the bonds half made, tried to climb from 16 of them to saddles, and drove the bonds from 26 other starts, and found 0 paths. The lowest paths, if any, were then tried in DFT. A lower path, or another reaction altogether, may exist. Any barrier between the gas and the path's start wasn't searched for in DFT. Beside those counts, a second search from 40 new starts, with another learned potential, offered DFT no further path. Paths that begin after some other reaction were refused. The lowest product was also sought by a second search, from new starts. Products with no other broken bond were also sought from every side of the bond. The searches for paths gave DFT none of this step. In a further try DFT led the etchant to the bond along 5 open lines, which PET-MAD had helped to choose. On a line, one of the etchant's atoms was held near points 0.2 Å apart while the rest relaxed roughly, and was then let go. Saddles were sought freely from the humps of any line that ended as asked. Of 5 starts, 5 gave the step's new bonds with no other change, and none took the etchant to another atom or bond. The path that is given came from that try.", "clusters": "A value “on a cluster” is the slab's in HSE06-D3(BJ), plus the named method's less HSE06-D3(BJ)'s on H13F2Ge6, which is cut from each structure around the reacting atoms, with H on its 12 cut bonds. A gas is its own cluster. Those runs are PySCF's, all-electron and scalar-relativistic (X2C), with density fitting and no counterpoise correction. The functionals are in x2c-TZVPPall with added diffuse functions, and the VV10 and rVV10 terms are evaluated on densities that were converged without them. Whatever the cluster leaves out, such as most of a molecule's binding by dispersion, stays the hybrid's. As a test of the cut, the change from r²SCAN+rVV10 to HSE06-D3(BJ) in the reaction energy differs by 0.01 eV between cluster and slab, or 1% of that value. In six steps of deposition, ωB97M-V's values on a cluster lay a mean 0.07 eV (6%) from its values on the whole slab in our DFT code, mostly binding more, and 0.19 eV (25%) for one adsorption.", "zero_point_terms": "They are harmonic, from the vibrations of 9 atoms at and around the reacting bonds, with all the others held. DFT's are from central differences of 0.03 Å, which soften the turning of an X–H, so that a free H₂'s or HF's reads up to about 200i cm⁻¹. "}, "known_errors": ["For five abstractions of H from silanes and germane by H or Br atoms in the gas, whose measured activation energies are 0.03 to 0.22 eV, r²SCAN+rVV10 and HSE06-D3(BJ) gave no barrier, and CCSD(T) on r²SCAN+rVV10's paths was 67% too low, so all missed our mark. The highest step of one atom's removal didn't predict the measured activation energies of eight whole etches of Si and SiO₂, and missed our mark. Three of those, all by halogens or their atoms, had a stage for which no path to a stable product was found, and the other five were off by 0.8 eV on average (about 80%). These checks, and any counts of repeated searches, are from calculations in our DFT code, another code. The quickest 26 of 28 steps that were searched afresh in both codes had the same sort of outcome, though in one a search found only a part of the path. Their r²SCAN+rVV10 barriers and other energies differed by a mean 0.018 eV (under 2%), and by at most 0.05 eV but for two reaction energies (0.13 and 0.28 eV), whose searches probably found different products. The other 2 weren't compared.", "In a random 44 steps with a whole barrier, a harder search from another seed moved that by a mean 0.04 eV (3%), and lowered no highest saddle by over 0.05 eV, but in two it found only a barrier 0.3 or 0.5 eV (5 or 48%) higher. Of eight with a partial or stray path, it lowered one by 1.05 eV (75% of those barriers' mean). Of 11 with no barrier, it gave a saddle in one. ", "Energies are electronic ones, extrapolated to no smearing, with no zero-point, thermal or entropy terms and no spin–orbit coupling. They hold for this slab and coverage, and the slab's size wasn't varied for this case.", "A surface that earlier steps prepared may not be in its lowest form. "], "doubts": ["Semilocal DFT spreads an unpaired electron too widely, which usually lowers a radical's barriers, and can remove them."], "reacting_bonds": {"mechanism_searched": "The radical binds to the reacting Ge atom, and the bond parts. An attack on the bond's other atom is another step.", "site_and_mechanism": "directly", "bonds_to_form": ["Ge49–H83"], "bonds_to_break": ["Ge49–Ge42"]}, "outcome": "No barrier was found along this path. DFT followed it to the reacted state. It starts 0.07 eV below the reactants apart, with the gas's nearest atom 2.8 Å from one of the surface's. The etchant was led in along one line, and was let go 1.9 Å from the atom at which it was aimed. From any point to a later one the energy rose by no more than 0.01 eV. A free etchant may well be drawn to another atom first.", "values": [{"quantity": "barrier from the path's start to its end", "definition": "No saddle was found, in r²SCAN+rVV10. The other methods didn't test that.", "eV": {"r²SCAN+rVV10": 0.0}}, {"quantity": "reaction energy", "definition": "The energy of the path's end less that of the reactants apart. It's negative where the step releases energy. The product is the minimum in which this path ends, and may not be the lowest.", "eV": {"r²SCAN+rVV10": -1.37, "HSE06-D3(BJ)": -1.25, "rev-vdW-DF2": -1.48, "RPBE": -1.26, "ωB97M-V on a cluster": -1.4}, "agreement": "The slab's 3 methods with dispersion agree on the sign, and span 0.23 eV, or 17% of r²SCAN+rVV10's value. RPBE, without dispersion, has the same sign as r²SCAN+rVV10.", "zero_point_term_to_add_eV": {"r²SCAN+rVV10": 0.2}}, {"quantity": "reaction energy to the lowest product found", "definition": "The same equation's energy, to the lowest product of a separate search over sites and conformers, which a learned potential proposed and DFT relaxed. No path to that product was calculated. This case's series take this value. Its route or site: directly. In it Ge42 is bonded to Ge37, Ge50 and Ge34; Ge49 is bonded to H83, F73, F81 and Ge41; H83 is bonded to Ge49.", "eV": {"r²SCAN+rVV10": -1.44, "HSE06-D3(BJ)": -1.31, "rev-vdW-DF2": -1.58, "RPBE": -1.4}, "agreement": "The slab's 3 methods with dispersion agree on the sign, and span 0.27 eV, or 19% of r²SCAN+rVV10's value. RPBE, without dispersion, has the same sign as r²SCAN+rVV10."}], "states": {"about": "All of these are r²SCAN+rVV10's, unless a key names another method. An atom's number is its place in the cell, and a bonded neighbour is any atom within about 1.3 times the sum of the covalent radii, which at a saddle can be a mere contact. Energies count from the surface before the step, with any arriving gas far away. Stiff vibrations are the harmonic ones above 1300 cm⁻¹, of the atoms around the reacting bonds alone. An atom's moment is that within its Voronoi cell. A slab's gap and edges are those of the whole thin slab at its k-points, surface states and underside included, so they aren't the material's own. Those points omit Γ, so they can overstate even the slab's gap, and serve only to compare states. The dipole is the whole cell's, and is positive where its positive end is on top. Bader's charges are left out where their basins were doubtful, and on a slab with covalent bonds between like atoms, where their signs can mislead. Hirshfeld's are on another scale, and are usually several times smaller. ", "in_order": [{"state": "the surface before the step", "is": "a minimum", "lengths_Å": {"Ge49–Ge42": 2.42}, "bonded_neighbours_Å": {"Ge42": "Ge49 2.42, Ge50 2.45, Ge34 2.45, Ge37 2.45", "Ge49": "F73 1.73, F81 1.78, Ge42 2.42, Ge41 2.42"}, "hirshfeld_charges_e": {"Ge42": 0.0, "Ge49": 0.36}, "gap_eV": {"r²SCAN+rVV10": 1.36, "HSE06-D3(BJ)": 1.75}, "band_edges_from_the_vacuum_eV": {"r²SCAN+rVV10": {"highest_filled": -7.32, "lowest_empty": -5.96}, "HSE06-D3(BJ)": {"highest_filled": -7.62, "lowest_empty": -5.87}}, "dipole_e_Å": -1.81}, {"state": "the arriving gas", "is": "an atom of H", "bonded_neighbours_Å": {"H83": "none"}, "hirshfeld_charges_e": {"H83": 0.0}, "moments_muB": {"molecule": 1.0, "H83": 1.0}}, {"state": "the path's start", "is": "no minimum, but the outer end of the line along which the etchant was led", "energy_eV": -0.07, "lengths_Å": {"Ge49–H83": 3.35, "Ge49–Ge42": 2.42}}, {"state": "the path's end", "is": "a minimum", "energy_eV": -1.37, "lengths_Å": {"Ge49–H83": 1.52, "Ge49–Ge42": 3.35}, "stiff_vibrations_per_cm": [2175], "bonded_neighbours_Å": {"Ge42": "Ge37 2.43, Ge34 2.44, Ge50 2.44", "Ge49": "H83 1.52, F73 1.76, F81 1.77, Ge41 2.44", "H83": "Ge49 1.52"}, "hirshfeld_charges_e": {"Ge42": 0.04, "Ge49": 0.45, "H83": 0.0}, "moments_muB": {"cell": 1.0, "Ge42": 0.49}, "gap_eV": {"r²SCAN+rVV10": 0.57, "HSE06-D3(BJ)": 0.91}, "dipole_e_Å": -1.52}]}, "structures": {"about": "Positions in Å of the reacting groups and the atoms that hold them, with the vacuum along +z. The minima and saddles are r²SCAN+rVV10's. The slab is periodic in its plane, so two bonded atoms may be printed a cell apart.", "the path's start": "Ge34 5.66 8.54 12.65; Ge37 8.47 5.62 12.52; Ge41 4.21 4.16 13.99; Ge42 7.15 7.11 13.96; Ge49 5.76 5.56 15.19; Ge50 9.02 7.98 15.29; F73 5.03 6.33 16.55; F81 6.96 4.45 15.88; H83 5.26 3.84 18.03", "the path's end": "Ge34 5.66 8.51 12.66; Ge37 8.47 5.63 12.51; Ge41 4.22 4.16 14.02; Ge42 7.08 7.01 13.94; Ge49 5.14 5.23 16.01; Ge50 8.93 7.93 15.25; F73 4.88 6.96 15.84; F81 6.90 5.04 15.94; H83 4.76 4.88 17.44"}, "run_times": ["search for the lowest product with the learned potential PET-MAD and D3(BJ), 3 runs (82 to 83 atoms): 266 to 376 s each on 16 vCPUs (AMD EPYC).", "relaxations with the learned potential PET-MAD and D3(BJ) (82 atoms): 136 s on 8 vCPUs (AMD EPYC).", "search for the step's paths with the learned potential PET-MAD and D3(BJ), 2 runs (83 atoms): 1,409 to 1,801 s each on 16 vCPUs (AMD EPYC).", "starts for a second search with the learned potential PET-MAD and D3(BJ), 2 runs (83 atoms): 157 to 198 s each on 8 vCPUs (AMD EPYC).", "searches for saddles and their ends with a learned potential, and not DFT, 2 runs (83 atoms): 80 to 81 s each on one shared H100.", "search for open lines to the bond with the learned potential PET-MAD and D3(BJ) (83 atoms): 270 s on 16 vCPUs (Intel Xeon).", "first guesses at the step's saddles with the learned potential PET-MAD and D3(BJ) (83 atoms): 295 s on 16 vCPUs (AMD EPYC).", "relaxations with a learned potential, and not DFT (83 atoms): 41 s on one shared H100.", "checks of the proposed structures with the learned potential PET-MAD and D3(BJ) (83 atoms): 21 s on 8 vCPUs (AMD EPYC).", "search for an intact product with the learned potential PET-MAD and D3(BJ) (83 atoms): 308 s on 16 vCPUs (Intel Xeon).", "single points of a molecule or a capped cluster in HSE06-D3(BJ), ωB97M-V, r²SCAN+rVV10, in a triple-zeta basis, in PySCF, 2 runs (20 to 21 atoms): 162 to 560 s each on 16 vCPUs (AMD EPYC, Intel Xeon).", "single points of a molecule or a capped cluster in HSE06-D3(BJ), ωB97M-V, r²SCAN+rVV10, in a triple-zeta basis, in PySCF (1 atoms): 7 s on 8 vCPUs (Intel Xeon)."]}